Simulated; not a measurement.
{"what": "The passage of one O₂ molecule from the gas through monolayer h-BN with a 13-atom hole (the three rings about one B) whose 9 rim atoms each carry one H.", "series": ["Gases through monolayer h-BN with a 13-atom hole (the three rings about one B) whose 9 rim atoms each carry one H (the gas changes)", "O₂ through openings in monolayer h-BN (the opening changes)"], "method": "Plane-wave PAW DFT in VASP 6.6.1, with Gaussian smearing of 0.01 eV, and a correction of the energy for the cell's dipole. Structures, and every value that names no other method, are from r²SCAN+rVV10 on Γ alone, at its own lattice constant. Structures, paths and vibrations are on quicker settings (450 eV, coarser grids and softer datasets), and the values under energies are single points at 500 eV. At each minimum and top the next lower total moment was tried too. So was the next higher, if the free guest and the empty sheet have that much, if moments were opposed, or if the gap for turning a spin was under 1.2 eV. Where a low-lying state had two or more unpaired electrons on separate atoms, one start with those opposed was tried as well. The values of HSE06+D3(BJ), rev-vdW-DF2, RPBE+D3(0) are single points at those structures, from r²SCAN+rVV10's lowest spin state and any of another total within 0.4 eV, and not their own minima or saddles. D3 is added by the library dftd3, with no three-body term. The periodic cell is neutral, with one guest, and the sheet free-standing, with no substrate or field. Spin is collinear, with no spin–orbit coupling. Energies are static, with no zero-point or thermal terms, except where they say so.", "search": "The learned potential PET-MAD-S 1.6 proposed the structures. It relaxed the gas from 36 random places and turns within the sheet, each at a fixed height and within 4.0 Å of the defect's middle, and from ten above it. From 1 of the lowest of those in which the gas and the sheet stayed whole, it pulled the gas out to both sides, which gave 1 whole way through. r²SCAN+rVV10 followed the lowest from end to end, by our own optimiser: each image was relaxed across the path, with a spring to its proposed place, and the saddles of any highest humps were then converged with no spring. A saddle's order was tested only in the gas's own vibrations. Minima were relaxed in r²SCAN+rVV10 with every atom free and the cell fixed. No way was tried on which the gas comes out in pieces or changes atoms with the sheet, and reactions weren't searched for, so a lower route or minimum may exist.", "lab_check": "This kind missed four of its five marks against measurements, in r²SCAN+rVV10, one of them only for want of two rates. The barriers out of bilayer silica's cage for Ar, Kr and Xe are 1% under, 11% over and 22% over those that we infer from release temperatures on Ru (Zhong et al., Adv. Funct. Mater. 29, 1806583), so their rise from Ar to Xe is 57% too steep. Ten wells on graphene are 19% deeper in all than values scaled from graphite's, and neon's twice as deep. Three wells' heights are within 4%. Of twelve measured limits on rates through perfect sheets, ten are met, and for two we have no rate. We found no measured barrier for a known vacancy, boundary or hole, so those are unchecked.", "known_errors": "The search can miss a lower path or minimum. Eight random cases were searched again, harder and from another seed: seven gave the same within 2 meV, and one a top 16% higher. In cells 1.8 times as large, three cases on graphene and h-BN had tops and wells within 7%. The other functionals are at the main one's lattice constant, so part of their spread is strain. In graphene and h-BN, RPBE gains about 0.8 eV for each Å by which the sheet's bonds lengthen in all, which can be most of a low barrier, and rev-vdW-DF2 a third of that. On the chalcogenides that turns the relaxations' noise into up to 0.01 eV, or all of helium's well. ", "definitions": "Energies count from the free, relaxed gas and the empty sheet, unless they say otherwise. The path runs from above the sheet to below it. A height is that of the gas's centre of mass over the sheet's middle plane, as that lies about the opening. A well is a minimum in which the gas is whole, and none of its atoms lies within 1.2 times their covalent radii's sum of one of the sheet's. A minimum that fails that test counts as bonded, but for a noble gas's. The energy that is simply called the well's is that of the lowest before the path's first hump, or where the faces are alike, of any deeper one after its last, whose mirror image would come first. One within the opening is any between the first and last humps, and can lie outside the sheet. The contacts are the shortest, and the tightest for the atoms' covalent radii, and needn't be whole shells. An element's widening is the mean move, away from the gas and within the sheet's plane, of its atom that is nearest to the gas and any up to 0.3 Å further. A tilt is the angle of the molecule's axis from the upward normal.", "doubts": ["Some of these results are doubtful; see the notes after them."], "empty_sheet": {"cell": "B41N42H9", "lattice_constant_A": 2.498, "faces_are_alike": true, "widest_straight_channel_radius_to_the_nuclei_A": 2.93, "buckling_A": 0.76, "cell_moment_muB": 0, "gap_between_the_cells_levels_at_Γ_eV": {"r²SCAN+rVV10": 5.05, "HSE06+D3(BJ)": 5.57}, "about": "This is the lowest form that was found from starts near the plain cut. One whose atoms have hopped to other sites could be lower.", "largest_move_as_the_opening_relaxed_A": 0.74}, "free_gas": {"bonds_A": ["O–O 1.223"], "moment_muB": {"r²SCAN+rVV10": 2.0, "HSE06+D3(BJ)": 2.0, "rev-vdW-DF2": 2.0, "RPBE+D3(0)": 2.0}}, "outcome": "In r²SCAN+rVV10 the path's images show no hump of over 0.02 eV, so no saddle was climbed.", "energies": {"well_over_the_free_gas_eV": {"r²SCAN+rVV10": -0.14, "HSE06+D3(BJ)": -0.115, "rev-vdW-DF2": -0.104, "RPBE+D3(0)": -0.115}}, "agreement": {"well_over_the_free_gas": "The 4 functionals span 0.036 eV (26% of r²SCAN+rVV10's value), and agree on the sign."}, "well": {"height_A": -1.09, "from_the_axis_A": 0.05, "tilt_degrees": 88, "own_bonds_A": ["O–O 1.224"], "closest_contacts_A": ["O to H 2.53", "O to H 2.54", "O to H 2.77", "O to H 2.81", "O to H 2.89"], "bader_charge_e": -0.01, "largest_move_of_a_sheet_atom_A": 0.15, "cell_moment_muB": {"r²SCAN+rVV10": 2.0, "HSE06+D3(BJ)": 2.0, "rev-vdW-DF2": 2.0, "RPBE+D3(0)": 2.0}, "gap_between_the_cells_levels_at_Γ_eV": {"r²SCAN+rVV10": 1.0, "HSE06+D3(BJ)": 2.22}}, "path": {"about": "In r²SCAN+rVV10 on the quicker settings, with the smearing's entropy. Here energies count from the first image, in which the gas is already near the sheet, at about -0.03 eV from the free gas. The images include the saddles that were climbed. The others are only roughly relaxed, on springs, and can lie a few per cent over those. Of two humps that mirror each other only one was climbed.", "images_height_A": [3.81, 3.29, 2.78, 2.28, 1.85, 1.42, 0.97, 0.51, 0.01, -0.5, -0.97, -1.43, -1.88, -2.28, -2.77, -3.29, -3.8], "images_eV": [0.0, -0.02, -0.04, -0.05, -0.06, -0.07, -0.07, -0.07, -0.07, -0.07, -0.07, -0.07, -0.05, -0.04, -0.04, -0.02, 0.0], "images_tilt_degrees": [74, 74, 75, 83, 85, 90, 90, 89, 89, 90, 89, 90, 81, 71, 69, 67, 67], "images_cell_moment_muB": [2.0, 2.0, 2.0, 2.0, 2.0, 2.0, 2.0, 2.0, 2.0, 2.0, 2.0, 2.0, 2.0, 2.0, 2.0, 2.0, 2.0]}, "structures": {"about": "Cartesian positions in Å, from r²SCAN+rVV10, of the guest and then of 30 of the sheet's atoms about its way.", "cell": [[14.99, 8.654, 0.0], [-14.99, 8.654, 0.0], [0.0, 0.0, 14.0]], "empty": ["B 3.76 -2.17 0.02", "N 3.79 -0.75 -0.03", "B 5.00 0.00 -0.08", "B -3.77 2.18 -0.01", "N -3.75 3.60 -0.10", "B -2.50 4.33 -0.18", "N -1.25 3.66 -0.31", "B 0.00 4.35 -0.30", "N 1.25 3.67 -0.37", "B 3.78 2.18 -0.23", "B 2.50 4.34 -0.27", "N 3.76 3.61 -0.23", "B -2.51 -4.33 0.29", "B 0.00 -4.37 0.26", "B 2.50 -4.33 0.11", "N 2.54 -2.91 0.09", "B -3.77 -2.17 0.31", "N -2.55 -2.91 0.39", "B -5.00 0.00 0.18", "N -3.80 -0.75 0.32", "N -4.99 1.45 0.08", "H -1.68 -2.41 0.45", "H -2.93 -0.25 0.37", "H -2.74 1.58 -0.01", "H -1.25 2.66 -0.36", "H 1.25 2.66 -0.43", "H 2.75 1.58 -0.31", "H 2.92 -0.24 -0.04", "H 1.67 -2.40 0.10", "H 0.00 -3.17 0.36"], "well": ["O -0.33 0.46 -1.06", "O 0.36 -0.56 -1.10", "B 3.76 -2.17 -0.02", "N 3.79 -0.75 -0.08", "B 5.00 0.00 -0.11", "B -3.78 2.18 0.05", "N -3.75 3.60 -0.03", "B -2.50 4.33 -0.10", "N -1.25 3.66 -0.18", "B 0.00 4.35 -0.19", "N 1.24 3.66 -0.25", "B 3.78 2.18 -0.22", "B 2.50 4.33 -0.20", "N 3.76 3.61 -0.19", "B -2.50 -4.33 0.21", "B 0.00 -4.37 0.21", "B 2.50 -4.33 0.07", "N 2.54 -2.91 0.04", "B -3.76 -2.17 0.23", "N -2.55 -2.91 0.29", "B -5.00 0.00 0.15", "N -3.79 -0.75 0.25", "N -5.00 1.45 0.10", "H -1.68 -2.41 0.34", "H -2.92 -0.24 0.29", "H -2.74 1.58 0.07", "H -1.25 2.65 -0.21", "H 1.24 2.66 -0.30", "H 2.75 1.58 -0.30", "H 2.92 -0.25 -0.09", "H 1.67 -2.40 0.05", "H 0.00 -3.17 0.29"]}, "notes_on_the_results": {"doubts": ["1 of the proposed minima didn't relax in DFT, and could be lower."]}, "run_times": ["r²SCAN+rVV10 relaxations of the perfect sheet's unit in VASP, at eight lattice constants (2 atoms): 412 s on 8 vCPUs (AMD EPYC).", "starting structures, relaxed by the learned potential PET-MAD-S 1.6, 2 runs (92 atoms): 110 to 411 s each on 4 vCPUs (AMD EPYC).", "r²SCAN+rVV10 relaxation in VASP, with any trials of other spin states, 7 runs (92 to 94 atoms): 410 to 23,180 s each on 16 vCPUs (AMD EPYC, Intel Xeon).", "r²SCAN+rVV10 relaxation in VASP, with any trials of other spin states (2 atoms): 500 s on 8 vCPUs (AMD EPYC).", "a search for resting places and paths, by the learned potential PET-MAD-S 1.6 (94 atoms): 627 s on 8 vCPUs (Intel Xeon).", "r²SCAN+rVV10 relaxation of one image across its path, in VASP, 17 runs (94 atoms): 1,126 to 6,518 s each on 16 vCPUs (AMD EPYC, Intel Xeon).", "single points in VASP, with any trials of other spin states, by r²SCAN+rVV10, rev-vdW-DF2, RPBE+D3(0), 2 runs (92 to 94 atoms): 786 to 2,469 s each on 16 vCPUs (AMD EPYC, Intel Xeon).", "single points in VASP, with any trials of other spin states, by r²SCAN+rVV10, HSE06+D3(BJ), 2 runs (92 to 94 atoms): 539 to 1,946 s each on 32 vCPUs (AMD EPYC).", "the guest's vibrations by finite differences, in r²SCAN+rVV10, in VASP (2 atoms): 1,235 s on 8 vCPUs (AMD EPYC).", "single points in VASP, with any trials of other spin states, by r²SCAN+rVV10, rev-vdW-DF2, RPBE+D3(0) (2 atoms): 581 s on 8 vCPUs (AMD EPYC).", "single points in VASP, with any trials of other spin states, by r²SCAN+rVV10, HSE06+D3(BJ) (2 atoms): 526 s on 8 vCPUs (Intel Xeon).", "single points in VASP, with any trials of other spin states, by r²SCAN+rVV10 (2 atoms): 155 s on 8 vCPUs (AMD EPYC)."]}